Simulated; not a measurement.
{"formula": "SiC", "space_group": "F-43m", "property": "relaxed structure and ground state", "method": {"name": "BLYP", "program": "dft", "in_general": "The crystal is relaxed with density functional theory in a plane-wave PAW code, using BLYP, a GGA functional, with spin. DFT starts from a learned potential's guess (PET-MAD or PET-OMat) where that lies near the starting structure, and from the starting structure too where the guess goes far. A few collinear magnetic orders are tried wherever a moment survives, and the relaxation keeps the starting symmetry unless such an order lowers it. All this is at 0 K, for perfectly ordered crystals, without zero-point energy, spin–orbit coupling, a Hubbard U or long-range dispersion forces."}, "structure": {"cell": {"a": 4.412}, "sites": [["Si", "4a", 0, 0, 0], ["C", "4c", 0.25, 0.25, 0.25]], "relaxed_in": "BLYP", "starting_structure": "a measured one from the Crystallography Open Database", "before_relaxation": {"space_group": "F-43m", "cell": {"a": 4.358}, "sites": [["Si", "4a", 0, 0, 0], ["C", "4c", 0.25, 0.25, 0.25]]}}, "values": {"volume_Å3_per_atom": 10.73, "density_g_per_cm3": 3.1, "formation_energy_eV_per_atom": -0.134, "band_gap_eV": 1.73, "least_direct_gap_eV": 4.78, "magnetic_order": "none"}, "measured": ["Measured at an unlisted temperature: a = 4.358 Å (Burdick and Owen, Journal of the American Chemical Society, 1918; COD 1011031). Cells that old were often given in kX units, and so may be 0.2% too short. The relaxed volume is 3.8% larger."], "notes_on_the_results": {"notes": ["Relaxed SiC: space group F-43m, 2 atoms in the primitive cell, 10.73 Å³ per atom, 3.10 g/cm³", "Neighbours: Si has 4 C at 1.91 Å [SiC₄ tetrahedron]. C has 4 Si at 1.91 Å. The shortest Si–Si distance is 3.12 Å.", "Formation energy: −0.134 eV per atom, from Si (space group Fd-3m) and graphite (space group P6_3/mmc).", "Magnetism: no moments survive from a start with parallel spins.", "Band gap (BLYP): 1.73 eV, indirect, from Γ to X. The least direct gap is 4.78 eV, at X."]}, "run_times": {"this_calculation": ["BLYP single point, 2 runs (2 atoms): 1 s (432 k-points, spin-polarised) and 1 s (12×12×12 k-mesh) on 4 vCPUs (Intel Xeon).", "BLYP relaxation (2 atoms, 432 k-points, 5 steps): 2 s on 4 vCPUs (Intel Xeon).", "BLYP single point with band energies, 4 runs (2 atoms, 432 k-points): from 1 s (bands at 96 k-points) to 2 s (bands at 23 k-points) on 4 vCPUs (Intel Xeon), summing to 5 s.", "Together these used 36 vCPU-seconds."]}}